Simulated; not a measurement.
{"formula": "RuSb4", "space_group": "C2/c", "property": "orbital make-up of the electronic states", "method": {"name": "r²SCAN+rVV10, with Löwdin's projections of the states", "program": "our DFT code", "known_error": "In our tests on 61 crystals, our DFT code and VASP agreed within 0.05 eV on a centre and 1 point on a share nine times in ten, but another choice of orbitals often changes a share by 10 to 60% of itself, and typically moves a centre by 0.1 eV, or by 0.3 for an early metal's d and 0.7 for a metal's p."}, "notes": ["Our DFT code projects the states on free atoms' orbitals, made orthogonal by Löwdin's method, and our own script averages over energy, so counts and shares are approximate.", "A shell's centre is the mean energy of the middle 80% of its filled states, over all its element's atoms, and its marks are the means around their 10% and 90% points. Its count includes its share of the bonds, so a formally empty shell has one too.", "Energies are from the Fermi level, and states are counted down to −12 eV, or −17 for Sb 5s and Sb 5p. A shell may have gaps between its marks, so its centre is a mean and needn't be a level. Weight in a distant band can pull a mark far out, and the centre too.", "Densities of states are of both spins, and are converged to about 5%, except beside narrow peaks and in dips. Those at the Fermi level are averaged over about 0.1 eV, so beside a steep edge they take in its tail.", "The rest of the states lies in shells that aren't named, such as most elements' outer s, or in no orbital, as between the atoms. Most metals' empty p shells aren't projected on, so their neighbours' counts and shares take in part of that weight.", "These states are calculated without spin–orbit coupling, which would split Sb 5p."], "caution": "The crystal's structure or ground state is in some doubt; see the notes after the results.", "values": {"filled_shells": {"Ru 4d": {"electrons_per_atom": 7.6, "centre_eV": -2.23, "lower_mark_eV": -4.6, "upper_mark_eV": -0.8}, "Sb 5s": {"electrons_per_atom": 1.7, "centre_eV": -9.58, "lower_mark_eV": -12.0, "upper_mark_eV": -5.3}, "Sb 5p": {"electrons_per_atom": 3.2, "centre_eV": -3.32, "lower_mark_eV": -7.5, "upper_mark_eV": -1.0}}, "states_at_the_fermi_level_per_eV_per_atom": 0.033, "mean_states_per_eV_per_atom_in_ranges_from_the_fermi_level": {"−1.5 to 0 eV": 0.67, "−0.3 to 0 eV": 0.079, "0 to 0.3 eV": 0.064, "0 to 1.5 eV": 0.34}, "shares_at_the_fermi_level_percent": {"Sb 5p": 43, "Ru 4d": 38, "Sb 5s": 15, "the rest": 4}, "states_at_the_fermi_level_per_eV_per_atom_of_its_element": {"Ru 4d": 0.063, "Sb 5s": 0.006, "Sb 5p": 0.018}}, "structure": {"cell": {"a": 6.232, "b": 12.541, "c": 7.291, "beta": 112.83}, "sites": [["Ru", "4e", 0, 0.0788, 0.25], ["Sb", "8f", 0.2393, 0.2733, 0.8076], ["Sb", "8f", 0.2447, 0.0628, 0.6461]], "relaxed_in": "r²SCAN+rVV10", "starting_structure": "a calculated one from the Alexandria database"}, "ground_state": {"method": "r²SCAN+rVV10", "program": "our DFT code", "energy_above_hull_meV_per_atom": 97, "magnetic_order": "none"}, "notes_on_the_results": {"notes": ["Within 1.5 eV of the Fermi level the density of states, per eV and atom and averaged over about 0.1 eV, is highest (1.16) at −0.75 eV. Within 1.5 eV of the Fermi level it is lowest (0.026) at +0.05 eV.", "The remaining notes are on the crystal's structure and ground state.", "The ground state's bands, in r²SCAN+rVV10, touch or overlap only slightly, and that functional can close a real gap."]}, "run_times": {"this_property": ["Our DFT code, r²SCAN+rVV10 single point with density of states (10 atoms, 294 k-points, 1,690-point k-mesh for the density of states): 80 s on 16 vCPUs (AMD EPYC)."]}}